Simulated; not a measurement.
{"property": "capture of carriers at a defect's level", "host": "monoclinic HfO₂", "formula": "HfO2", "space_group": "P2_1/c", "defect": "N on a site of O", "symbol": "N_O", "level": "(+2/+1)", "lies_on": "site 2 of O's 2 kinds (3 Hf at a mean 2.08 Å in the crystal)", "method": "Every value is calculated by DFT, and not measured, in our plane-wave PAW DFT code. Each is under its method's name: the screened hybrid HSE06; DD-r²SCAN, which is r²SCAN with a share of 1/ε∞ = 0.22 of unscreened exact exchange; the middle-range hybrid HISS; or plain r²SCAN, whose gap is too narrow. The cell has 144 sites, on r²SCAN's lattice, with one mean-value k-point and smooth cutoffs centred on 510 eV (HSE06 and HISS) and 540 eV (DD-r²SCAN and r²SCAN). Each charge's start came from a search of many sites, shapes and spins in r²SCAN and HSE06, on an earlier build. HSE06 relaxed those starts. To find two states that a downhill path joins, one charge's structure is then given the other charge and relaxed. Each method relaxed both states at those spins, and followed each along the line through the minima, with closed shells kept unpolarised. Lower electronic states were searched for at both minima's structures, and not at the other points. The points take a looser SCF tolerance than the default, which moved a test's energy by under 0.2 meV. Where the carrier leaves its orbital on the defect, the difference of the two curves is extended as a straight line. Levels have Kumagai and Oba's correction (Phys. Rev. B 89, 195205), and count from that method's own band edges. The ions beyond the cell are added, as a second vibration that a point charge displaces, to the relaxation energies, Huang–Rhys factors, light, barriers and cross-sections. Cross-sections follow Alkauskas, Yan and Van de Walle (Phys. Rev. B 90, 075202), on each method's anharmonic curves. All take HSE06's electron–phonon coupling with the bands within 26 meV of the edge, uncorrected for the cell's charge, and a point charge's Sommerfeld factor at HSE06's harmonic mean mass. That analysis is by our own code. There is no spin–orbit coupling, dispersion term, vibrational entropy or narrowing of the gap by vibrations.", "lab_check": {"result": "This kind missed most of the marks that were set before it was compared with measurements. Only its levels passed. The figures are HSE06's, mostly for Si, Ge and GaN, and no gate oxide or silicon nitride was checked.", "levels": "Passed in HSE06 and DD-r²SCAN, and missed in the other two. 55 of 57 were found, and missed by 0.13 eV on average (10% of the gap), and by up to 0.67. DD-r²SCAN's missed by 0.13, HISS's by 0.18 and r²SCAN's by 0.28. Differences within a host missed by 0.14 eV, which is 90% of their mean size, though those over 0.2 eV had the right sign in 93% of pairs. The only three in oxides (Ga₂O₃ and ZnO) were all about 0.4 eV too shallow (34 to 71% of their depth). HSE06's gaps of GaN and AlN are 8% too narrow, and the other hybrids' 5 to 16% too wide. Oxides' gaps may be further off.", "relaxation_energies": "Missed. 20 were too large by 0.17 eV on average (53% of the measured mean), as an offset and not a factor, and the other hybrids' were larger still. In GaN about 0.07 eV of that comes from how the measured ones are defined. Changes within a host were good to 28%, and those over 0.1 eV had the right sign in 96% of pairs. Ten phonon energies were 37% too low, largely as they leave out the ions beyond the cell.", "light": "Missed. All 16 energies were too low, by 0.45 eV on average (17%; DD-r²SCAN's missed by 12% and HISS's by 11%) and by up to 1.3 in ZnO, though changes over 0.2 eV within a host all had the right sign. Ten widths in GaN were within 11% on average, but their order was unreliable.", "cross_sections": "Missed badly. 30 of 44 got a value. The 16 that release under three times their relaxation energy were off by a median factor of 10, and by up to 10⁵. The other 14 were off by a median factor of about 6,000, and by up to 10¹⁰ or more, nearly all too low, as were all 7 at attractive centres.", "barriers": "Missed. The cross-sections' own had a value for only 11, which missed by 0.02 eV on average, or as much as their size. Of the 16 classical barriers on the curves, 8 were under 0.1 eV, and the rest were 0.12 to 2.3 eV. So a high barrier or a small cross-section here doesn't show that the real capture is slow."}, "known_error": "A random sample, of 69 levels of 25 defects, was repeated in HSE06 in a cell about twice as large, at one k-point. In gaps over 2 eV the levels moved by 0.3% of the gap on average, the relaxation energies by 1.5% of their mean and the barriers by 5% of theirs. In narrower gaps those were 1.3%, 7% and 27%, the last mostly in a few cases. Cross-sections typically moved under twofold, but at worst by over 10⁵ (in Ge). By the later, fuller set of those repeats, about one in nine distances between the minima, and one in seven Huang–Rhys factors, moved by 10% or more. Searching 26 crossings in all coordinates changed their barriers by about 20% of their mean, and lowered 5 by over 0.1 eV. In a small cell, VASP's HSE06 repeated 172 sums of the two relaxation energies to 0.3% of their mean in the wider gaps, and to 0.5% in the narrower. In one more it ended in another electronic state, and was 55% higher. A barrier that rests on an extended curve is rough. Searching 61 defects again, with three times the random moves, found a lower state at 7 of their 183 stable charges (4%).", "definitions": "Q is the mass-weighted distance along the straight line from the higher charge's minimum (x = 0) to the lower's (x = 1). A charge's relaxation energy is its energy at the other's structure above its own minimum. Its phonon energy is from the cell's curvature along Q about that minimum, and its Huang–Rhys factor counts the phonons in its relaxation. A barrier on the curves is the least classical energy at which the two states meet, with the carrier at its band's edge. Tunnelling or a crossing off the line can make a real activation energy far lower, and a repulsive centre's field adds to it. Marcus's is (released − λ)²/4λ, for the mean relaxation energy λ, where the two are within twofold. A capture is inverted if it releases more than the final charge's relaxation energy. Light's energies are vertical ones, between the level and that band's edge. They're given where they lie in the gap and both charges keep the carrier on the defect, and don't show that it glows. A width is at half height, for a Gaussian. It takes one vibration along the line for all those in the cell, and so is narrower than they would give wherever soft and stiff ones both take part. A cross-section is for direct capture by many phonons alone, into one final structure, and is the coefficient over √(3kT/m), with the density-of-states mass. It leaves out capture through excited or hydrogen-like states, other vibrations, Auger capture and light, so a real one can be far larger. The carrier is taken to be in its band, though many oxides trap holes by themselves. A host's atom between the sites, with an empty site beside it, has sometimes just swung aside by about 1 Å, with its bonds whole. A small v is a vacancy.", "notes_with_values_in_HSE06_unless_they_name_another_method": ["In this host HSE06 traps a hole with no defect, about 0.11 eV from its band's edge. So a defect binds one only by as much as its level is deeper than that.", "Some of these results are doubtful; see the notes after them."], "band_gap_eV": {"HSE06": 5.72, "DD-r²SCAN": 6.58, "HISS": 6.58, "r²SCAN": 4.59}, "level_above_valence_band_eV": {"HSE06": 2.07, "DD-r²SCAN": 2.58, "HISS": 2.73, "r²SCAN": 1.27}, "distance_between_the_minima_u½Å": {"HSE06": 4.83, "DD-r²SCAN": 4.72, "HISS": 4.59, "r²SCAN": 4.78}, "longest_move_of_an_atom_Å": {"HSE06": 0.45, "DD-r²SCAN": 0.44, "HISS": 0.41, "r²SCAN": 0.46}, "part_of_each_relaxation_energy_from_ions_beyond_the_cell_eV": 0.28, "states": [{"charge": 2, "net_spin_μB": 1, "structure_in_HSE06": "One N lies 0.89 Å from a 3-fold site of O, with 1 O at 1.38 Å and 2 Hf at 2.14 to 2.24 Å.", "relaxation_is_a_rough_one_from_an_extended_curve_in": "r²SCAN", "relaxation_energy_eV": {"HSE06": 1.72, "DD-r²SCAN": 1.75, "HISS": 1.78, "r²SCAN": 1.56}, "phonon_energy_meV": {"HSE06": 23, "DD-r²SCAN": 23, "HISS": 24, "r²SCAN": 22}, "Huang_Rhys_factor": {"HSE06": 67.0, "DD-r²SCAN": 67.0, "HISS": 66.0, "r²SCAN": 62.0}}, {"charge": 1, "net_spin_μB": 0, "structure_in_HSE06": "One N lies between the sites, with 1 O at 1.50 Å and 3 Hf at 2.13 to 2.47 Å. A 3-fold site of O is empty, 1.25 Å from the N.", "relaxation_energy_eV": {"HSE06": 1.33, "DD-r²SCAN": 1.37, "HISS": 1.37, "r²SCAN": 1.28}, "phonon_energy_meV": {"HSE06": 24, "DD-r²SCAN": 24, "HISS": 24, "r²SCAN": 24}, "Huang_Rhys_factor": {"HSE06": 47.0, "DD-r²SCAN": 48.0, "HISS": 49.0, "r²SCAN": 46.0}}], "electron_capture": {"reaction": "N_O(+2) + e⁻ → N_O(+1)", "centre": "attractive", "energy_released_eV": {"HSE06": 3.65, "DD-r²SCAN": 4.0, "HISS": 3.85, "r²SCAN": 3.31}, "barrier_on_the_curves_eV": {"DD-r²SCAN": "over 2.5"}, "Marcus's_barrier_eV": {"HSE06": 0.74, "DD-r²SCAN": 0.95, "HISS": 0.82, "r²SCAN": 0.63}, "emitted_light_eV": {"HSE06": 2.32, "DD-r²SCAN": 2.63, "HISS": 2.47, "r²SCAN": 2.03}, "its_width_at_0_K_eV": {"HSE06": 0.45, "DD-r²SCAN": 0.46, "HISS": 0.47, "r²SCAN": 0.44}, "absorbed_light_that_frees_the_carrier_eV": {"HSE06": 5.37, "DD-r²SCAN": 5.75, "HISS": 5.63}, "doubts_on_the_cross_section": "An attractive centre often captures much faster through its hydrogen-like states.", "direct_multiphonon_cross_section_at_300_K_cm²": {"HSE06": "under 1e-24", "DD-r²SCAN": "under 1e-24", "HISS": "under 1e-24", "r²SCAN": 5.6e-24}, "in_HSE06": {"coupling_eV_per_u½Å": 0.048, "coupling_taken_at": "N_O(+1)", "Sommerfeld_factor_at_300_K": 21.0}}, "hole_capture": {"reaction": "N_O(+1) + h⁺ → N_O(+2)", "centre": "repulsive", "energy_released_eV": {"HSE06": 2.07, "DD-r²SCAN": 2.58, "HISS": 2.73, "r²SCAN": 1.27}, "barrier_rests_on_an_extended_curve_in": "HSE06, DD-r²SCAN and r²SCAN", "barrier_on_the_curves_eV": {"HSE06": 0.02, "r²SCAN": 0.01}, "Marcus's_barrier_eV": {"HSE06": 0.05, "DD-r²SCAN": 0.17, "HISS": 0.21, "r²SCAN": 0.0}, "emitted_light_eV": {"HSE06": 0.35, "DD-r²SCAN": 0.83, "HISS": 0.95}, "its_width_at_0_K_eV": {"DD-r²SCAN": 0.57, "HISS": 0.59}, "absorbed_light_that_frees_the_carrier_eV": {"HSE06": 3.4, "DD-r²SCAN": 3.95, "HISS": 4.1, "r²SCAN": 2.56}, "doubts_on_the_cross_section": "The coupling along the line is very weak, as it is where symmetry forbids it, so other vibrations, or a band just past the edge, may carry the capture. With the coupling at N_O(+1) instead, HSE06 gives 1.9e-21 cm².", "direct_multiphonon_cross_section_at_300_K_cm²": {"HSE06": 6.9e-19, "DD-r²SCAN": 5.9e-20, "HISS": 3.1e-20, "r²SCAN": 6.9e-19}, "its_range_among_the_hybrids_in_decades": 1.3, "in_HSE06": {"coupling_eV_per_u½Å": 0.0034, "coupling_taken_at": "N_O(+2)", "Sommerfeld_factor_at_300_K": 0.0014, "coefficient_at_300_K_cm³_per_s": 4.6e-12, "cross_section_cm²": {"150 K": 8.4e-20, "450 K": 1.7e-18}, "its_activation_energy_near_300_K_eV": 0.07}}, "agreement_between_methods": {"the_level_lies": {"in the gap's lower half": "HSE06, DD-r²SCAN, HISS and r²SCAN"}, "the_lower_barrier_on_the_curves_is": {"the hole's": "HSE06, DD-r²SCAN, HISS and r²SCAN"}, "the_electron's_capture_is": {"inverted": "HSE06, DD-r²SCAN, HISS and r²SCAN"}, "the_hole's_capture_is": {"inverted": "HSE06, DD-r²SCAN and HISS", "not inverted": "r²SCAN"}, "range_of_λ_among_the_hybrids_as_percent_of_its_mean": 3}, "atoms_in_HSE06": {"orbital_that_takes_the_carrier": "By Löwdin's projections at x = 0.5 and one k-point, which can make like atoms differ, it has 64% on N1 (mostly p) and 9% on O1 (mostly p), and 1% on the half of the atoms that is furthest from the defect.", "bonds_and_near_distances_that_change_most_Å_from_+2_to_+1": ["Hf4–N1 3.091 → 2.468", "Hf4–O1 2.269 → 2.119", "O5–Hf4 2.101 → 2.236", "Hf3–O1 2.260 → 2.129", "O1–N1 1.378 → 1.502", "Hf1–O1 2.282 → 2.174"], "columns": "atom | place at x = 0, in Å from the defect's middle | move to x = 1, in Å | moments at x = 0 and 1, in μB | Bader charges likewise", "nearest_atoms": ["N1 | 0.00 0.00 0.00 | -0.24 0.21 0.32 | 0.68 0.00 | -0.52 -0.97", "O1 | -0.16 -0.42 1.30 | -0.09 -0.26 0.23 | 0.13 0.00 | -0.90 -0.99", "Hf1 | -1.34 -1.66 -0.21 | 0.06 0.08 0.04 | 0.02 0.00 | 2.70 2.69", "Hf2 | 1.83 1.17 -0.54 | -0.14 -0.06 0.07 | 0.02 0.00 | 2.74 2.74", "O3 | 0.49 -2.55 0.11 | 0.06 0.01 -0.04 | 0.03 0.00 | -1.36 -1.37", "O4 | 0.56 2.65 0.10 | 0.04 0.12 -0.05 | 0.03 0.00 | -1.34 -1.34", "Hf3 | 1.37 -1.94 1.98 | 0.01 -0.03 0.01 | 0.02 0.00 | 2.76 2.76", "Hf4 | -1.70 0.78 2.47 | 0.10 -0.02 -0.15 | 0.01 0.00 | 2.78 2.76", "O5 | -2.70 2.21 3.63 | 0.02 0.02 -0.03 | 0.00 0.00 | -1.40 -1.41"]}, "curves_in_HSE06": {"columns": "x | Q in u½Å | the cell's energy in eV above its own minimum, of N_O(+2) | of N_O(+1). Brackets mark a point that the curve leaves out, as one charge's electrons are changing their state there or before it, and a dash one that wasn't obtained.", "points": ["-1.31 | -6.32 | 2.615 | 4.968", "-0.98 | -4.72 | 1.415 | 3.575", "-0.65 | -3.13 | 0.608 | 2.503", "-0.32 | -1.52 | 0.141 | 1.665", "0.00 | 0.00 | 0.000 | 1.045", "0.25 | 1.21 | 0.088 | 0.642", "0.50 | 2.41 | 0.354 | 0.315", "0.75 | 3.62 | 0.802 | 0.088", "1.00 | 4.83 | 1.439 | 0.000", "1.32 | 6.39 | (2.366) | 0.198", "1.55 | 7.48 | – | 0.648", "1.77 | 8.53 | – | 1.459", "1.96 | 9.48 | – | 2.671"]}, "host_crystal": {"primitive_cell_Å": ["5.1136 0.0000 -0.0068", "0.0000 5.1816 0.0000", "-0.8647 0.0000 5.2237"], "supercell_matrix": [[-1, 2, -1], [1, 2, 1], [2, -1, -1]], "nearest_image_Å": 12.4, "means_over_directions_in_r²SCAN": {"optical_permittivity": 4.55, "static_permittivity": 17.6, "mean_longitudinal_optical_phonon_meV": 83}, "masses_of_one_band_and_valley_in_HSE06": {"electron": {"density_of_states": 1.6, "harmonic_mean": 1.3}, "hole": {"density_of_states": 3.1, "harmonic_mean": 2.7}}}, "notes_on_the_results": {"notes_with_values_in_HSE06_unless_they_name_another_method": ["This N_O(+1) lies 0.25 eV above the lowest that was found at that charge, and so is metastable. The level between the two charges' lowest states is at 1.82 eV from the valence band's edge.", "In N_O(+1), N has left its site.", "N_O(+1) is never the lowest charge (a negative U), by at least 0.09 eV: +2 and -1 are equal at 1.73 eV from the valence band's edge, though their lowest states and its own aren't all on one kind of site.", "In DD-r²SCAN the bound on the electron's barrier holds only on this straight line. Two parabolas with the mean relaxation energy would cross at under half that height, so a bent path may be far lower."]}, "run_times": ["HSE06 relaxation and search for lower electronic states in our DFT code, 4 runs (144 atoms): 30 to 44 s each on one H100.", "HSE06 in our DFT code: both charges' relaxations, the points of both curves, and the searches for lower electronic states (144 atoms): 226 s on one H100.", "HSE06 relaxation of the perfect supercell, and band edges in the primitive cell, in our DFT code (144 atoms): 19 s on one H200.", "HSE06 electron–phonon couplings with the band edges in our DFT code (144 atoms): 171 s on one H100.", "DD-r²SCAN in our DFT code: both charges' relaxations, the points of both curves, and the searches for lower electronic states (144 atoms): 271 s on one H100.", "DD-r²SCAN relaxation of the perfect supercell, and band edges in the primitive cell, in our DFT code (144 atoms): 17 s on one H200.", "HISS in our DFT code: both charges' relaxations, the points of both curves, and the searches for lower electronic states (144 atoms): 294 s on one H100.", "HISS relaxation of the perfect supercell, and band edges in the primitive cell, in our DFT code (144 atoms): 49 s on one H200.", "r²SCAN in our DFT code: both charges' relaxations, the points of both curves, and the searches for lower electronic states (144 atoms): 784 s on 32 vCPUs (AMD EPYC).", "r²SCAN relaxation of the perfect supercell, and band edges in the primitive cell, in our DFT code (144 atoms): 20 s on 32 vCPUs (AMD EPYC)."]}